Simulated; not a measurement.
{"step": "N–H + H on an anion → bare N + H₂, in a cell of charge +1", "site": "a dangling bond on N, backed by three Ga", "place": "1.0 Å into the GaN from interface 2, the N face, (000-1), of GaN under Al₂SiO₅", "stack": "Al₂SiO₅ on GaN(0001)", "series": ["the step X–H + H on an anion → bare X + H₂, in a cell of charge +1 (X is the site's own atom), at the dangling bonds in a stack of Al₂SiO₅ on GaN(0001)"], "model": "The clean cell has 275 atoms and is 11.5 × 11.5 Å in the plane. It repeats 13 Å of GaN and 11 Å of amorphous Al₂SiO₅, with no vacuum. The cell is a periodic stack of 13 Å of GaN(0001), at its own r²SCAN lattice in the plane, and 11 Å of amorphous Al₂SiO₅, of about 2.8 g/cm³. The channel's two faces have 14 Ga–O, 7 N–Al, 5 N–Si, 3 N–H and 1 Ga–H bonds. The film has just enough oxygen to close every shell. The learned potentials NEP89 and PET-MAD melted the film and cooled it over about 110 ps, with restraints that kept the faces' chosen bonds, the layers and a small dipole, and kept it from crystallising. It was chosen from several such quenches for a clean gap and a weak field in the channel, in r²SCAN. r²SCAN made and undid 12 defects in it, to let it settle, and relaxed its atoms and its period. A real interface has many local structures, and this is only one model.", "method": "Plane-wave PAW DFT in our DFT code, with waves that fade out about a cutoff of 510 eV and end at 561, the one k-point (¼, ¼, ¼) and 0.01 eV of Gaussian smearing. A model of springs sketched routes for this step, with its possible partners and the sides from which they meet. PET-MAD and another learned potential followed those, and proposed 5 routes. The meta-GGA r²SCAN took a single point at each one's top, and relaxed the ends of the lowest 4, with all atoms free in a fixed lattice. It ran a climbing-image nudged elastic band of five inner images on 2 of them, and the one with about the lowest top is given, with a preference for the named bonds and for low ends. The values in the screened hybrid HSE06 and the double range-separated hybrid HISS are single points on r²SCAN's structures. A charge's periodic images are removed by this study's own solution of Komsa and Pasquarello's model for layered dielectrics. A band edge is the bulk's in the same functional, lined up by the potential in its layer. Every functional's start, top and end were solved with a search for lower electronic states. This is one step at one site of one model, and another mechanism can be lower. The energies have no vibrations, tunnelling or temperature.", "known_errors": "Against 10 measured activation energies of H₂'s reaction with dangling bonds and of the H's loss, with zero-point terms, HSE06 was 0.35 eV off on average (16% of their size). That missed our marks, but beat predicting no change between like cases. The others' mean misses were: HISS 0.36 eV (17%), r²SCAN 0.39 eV (18%). At the Si and Ge of a channel, its barriers counted from H₂ in the gas were on average 0.33 eV too low (21%), and its energies to free an H atom 0.48 eV too high (18%). Some of the measured barriers count from H₂ dissolved in the oxide, which could move that first error by 0.1 eV (6%) either way. Those are all in Si, SiGe, SiC or SiO₂, and no other material's, passivant's or step's energy was checked. In 162 cases drawn at random, a wider search from another seed found a top over 0.1 eV lower in r²SCAN for 11, by up to 1.05 eV (65% of its barrier). In 124 cases, VASP's r²SCAN barrier on the same structures differed by 0.01 eV on average (0.9%). A site alone was relaxed once from the clean stack's structure, with no search for lower forms. ", "notes": ["In r²SCAN the path from the end has to climb at least 0.93 eV out of a well past the top, which is more than its barrier. So no rate is given that way.", "In r²SCAN the path passes a well of at least 0.93 eV, so it is more than one step, and only one of its tops was climbed.", "The hybrids' values are single points on r²SCAN's path.", "In HSE06, HISS and r²SCAN the top has a hole in the stack's own bands, or on atoms further from the site. Its energy then may depend on this thin cell, so no barrier or reaction energy uses it.", "In HSE06, HISS and r²SCAN the end has a hole in the stack's own bands, or on atoms further from the site. Its energy then may depend on this thin cell, so no barrier or reaction energy uses it."], "conventions": "The reaction energy is the end's less the start's. Each is this route's own local minimum, with the reactants or the products side by side, and their lowest form can lie well under it. Atoms keep their numbers in the clean stack, but for added ones and the site's own H, which follow those, and z runs across the layers. Each near atom is given in one periodic image, so a bond may cross the cell's edge. An IAO charge is an atom's charge in our DFT code's intrinsic atomic orbitals. This thin cell's gap is wider than the bulk's, so it can hold a carrier on atoms that it would leave in a thick layer.", "bonds_in_r²SCAN": {"broken": ["N2–H276", "O180–H277", "O204–H277"], "formed": ["H276–H277"]}, "eV over the neutral dangling bond alone, H₂ in the gas and a hole at the valence edge of GaN": {"start": {"HSE06": -4.84, "HISS": -5.17, "r²SCAN": -4.05}}, "paths": {"r²SCAN": {"note": "These energies are of the electronic state that the band followed. With the atoms unmoved, the search for lower states lowered the top by 0.43 eV and the end by 0.42 eV. Only the start, top and end were searched.", "distance_along_it_angstrom": [0.0, 2.19, 4.38, 6.23, 8.12, 9.6, 11.95], "uncorrected_energy_eV": [0.0, 0.41, 1.96, 1.56, 1.03, 5.16, 5.0], "lengths_angstrom": {"N2–H276": [1.02, 1.02, 1.02, 1.04, 1.02, 1.77, 3.81], "O180–H277": [1.34, 3.39, 5.1, 6.0, 6.18, 5.34, 5.15], "O204–H277": [1.08, 0.97, 2.56, 3.41, 4.06, 2.99, 3.17], "H276–H277": [4.23, 2.45, 1.69, 1.52, 1.77, 0.77, 0.74]}}}, "hydrogen's_vibrations_in_r²SCAN": {"moving_atoms_with_all_others_held": ["H276", "H277"], "harmonic_modes_per_cm": {"start": [921, 975, 1131, 1372, 1870, 3322], "top": ["217i", 330, 381, 638, 688, 3684], "end": [106, 286, 373, 420, 487, 4381]}, "zero_point_energy_to_add_eV": {"barrier": {"H": -0.24, "D": -0.17}, "reverse_barrier": {"H": -0.021, "D": -0.015}, "reaction_energy": {"H": -0.219, "D": -0.155}}}, "electrons_in_HSE06": {"gap of GaN, eV": 3.21, "start": {"iao_charges": {"H276": 0.31, "H277": 0.38, "N2": -0.82, "O204": -0.8}}, "top": {"iao_charges": {"H276": 0.01, "H277": 0.07, "N2": -0.61, "O204": -0.91}, "hirshfeld_spins": {"N2": 0.67}}, "end": {"iao_charges": {"H276": 0.01, "H277": 0.01, "N2": -0.57, "O204": -0.91}, "hirshfeld_spins": {"N2": 0.74}}}, "ends_in_r²SCAN": {"start": [{"atom": "H276", "bonds_angstrom": {"N2": 1.021}}, {"atom": "H277", "bonds_angstrom": {"O204": 1.076, "O180": 1.335}, "bond_angles_degrees": [159.4]}, {"atom": "N2", "bonds_angstrom": {"H276": 1.021, "Ga23": 1.945, "Ga20": 1.946, "Ga17": 1.965}, "bond_angles_degrees": [105.9, 107.5, 108.1, 110.2, 111.2, 113.5]}, {"atom": "O204", "bonds_angstrom": {"H277": 1.076, "Si221": 1.655, "Al220": 1.967}, "bond_angles_degrees": [98.8, 103.6, 148.6]}], "end": [{"atom": "H276", "bonds_angstrom": {"H277": 0.743}}, {"atom": "H277", "bonds_angstrom": {"H276": 0.743}}, {"atom": "N2", "bonds_angstrom": {"Ga20": 1.885, "Ga23": 1.897, "Ga17": 1.899}, "bond_angles_degrees": [115.6, 116.2, 117.7]}, {"atom": "O204", "bonds_angstrom": {"Si221": 1.58, "Al220": 1.797}, "bond_angles_degrees": [159.0]}]}, "near_atoms_in_r²SCAN_angstrom": {"start": {"H277": [-1.12, -3.62, -0.68], "H276": [-0.04, -0.08, 1.35], "O257": [0.5, 2.12, 0.21], "N2": [0.0, -0.09, 2.37], "O259": [-2.34, -0.79, 0.1], "O186": [1.68, -1.89, -0.11], "O204": [-0.79, -2.87, 0.01], "Al229": [-1.05, 2.74, 0.56], "Si221": [-2.19, -2.27, 0.64], "O202": [0.55, -1.13, -2.99], "Ga20": [1.8, 0.48, 2.85], "Ga23": [-0.31, -1.92, 2.96], "Ga17": [-1.35, 1.18, 3.03], "O274": [2.08, 2.35, -1.57], "Al220": [1.05, -3.52, 0.31], "N5": [-2.13, -2.35, 2.38], "N9": [0.96, -3.18, 2.25], "O236": [1.3, -3.62, -1.88], "O187": [-1.63, -2.87, -3.01], "O268": [-3.41, -3.27, 0.23], "N35": [1.81, 0.42, 4.82], "O273": [0.37, -5.23, 0.29], "O180": [-1.53, -4.81, -1.13], "Al176": [-1.27, -4.61, -2.83], "Ga47": [0.05, -0.09, 5.55], "Si269": [-1.27, -5.62, 0.31]}, "top, those over 0.1 Å from the start": {"H277": [0.0, 0.0, 0.0], "H276": [0.01, -0.07, 0.77], "O257": [0.55, 2.41, 0.19], "N2": [0.01, -0.1, 2.54], "O204": [-0.72, -2.89, 0.15], "Si221": [-2.14, -2.35, 0.6], "O180": [-1.58, -4.97, -1.16]}, "end, those over 0.1 Å from the start": {"H277": [-0.62, 0.08, -0.9], "H276": [-0.16, 0.59, -1.19], "O257": [0.56, 2.4, 0.23], "N2": [0.01, -0.1, 2.56], "O204": [-0.73, -2.9, 0.16], "Si221": [-2.14, -2.35, 0.62], "O180": [-1.57, -4.98, -1.15]}}, "other_routes_in_r²SCAN": ["Its top lies 0.00 eV over the given one's, and in it O191–Si205 also breaks and O191–Si275 also forms."], "run_times": ["r²SCAN relaxation in our DFT code (275 atoms): 123 s on 16 vCPUs (AMD EPYC).", "r²SCAN single point with a search for lower states in our DFT code, 5 runs (275 to 276 atoms): 134 to 994 s each on 16 vCPUs (AMD EPYC, Intel Xeon).", "sketches of the reaction's routes from a model of springs: 4 s on 2 vCPUs (AMD EPYC).", "searches for saddles and their ends with a learned potential, and not DFT (276 atoms): 177 s on one shared H100.", "r²SCAN single point in our DFT code, 5 runs (276 atoms): 106 to 171 s each on 16 vCPUs (AMD EPYC 9755, Intel Xeon).", "r²SCAN relaxation of a reaction's end in our DFT code, 9 runs (274 to 276 atoms): 178 to 677 s each on 16 vCPUs (AMD EPYC 9755, AMD EPYC 9R45, Intel Xeon, Intel Xeon 6975P-C).", "search of the reaction's routes with the learned potential PET-MAD (276 atoms): 1,231 s on 16 vCPUs (Intel Xeon).", "r²SCAN elastic band in our DFT code, 2 runs (276 atoms): 4,437 to 9,711 s each on 16 vCPUs (AMD EPYC 9755, Intel Xeon).", "r²SCAN single point with a search for lower states in our DFT code (274 atoms): 15 s on one H100.", "HSE06 single point with a search for lower states in our DFT code, 6 runs (274 to 276 atoms): 721 to 3,126 s each on 32 vCPUs (AMD EPYC, Intel Xeon).", "HISS single point with a search for lower states in our DFT code, 6 runs (274 to 276 atoms): 739 to 2,545 s each on 32 vCPUs (AMD EPYC, Intel Xeon).", "r²SCAN displacements of hydrogen in our DFT code, 3 runs (276 atoms): 407 to 485 s each on 16 vCPUs (AMD EPYC)."]}